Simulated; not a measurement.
{"formula": "Sc2Pd4CuSn", "space_group": "R-3m", "property": "optical response and colour of a metal", "method": {"name": "r²SCAN", "program": "dft", "known_error": "In our tests on 21 metals, its reflectance near 633 nm missed the measured one by 4 percentage points in the median, but by 19 to 28 in copper, TiN and AuAl₂, and in an earlier test by 38 in VN."}, "notes": ["The spectrum is that of independent particles, without local fields or spin–orbit coupling. The free electrons' damping isn't calculated, but taken as 0.1 eV. The transitions between bands are smeared by 0.1 eV, and their lifetimes, which would smooth peaks and dips, are left out.", "A reflectance is a flat surface's at normal incidence, and the colour is that of its mirror reflection in daylight. They and ε are means over polarisations. The film is free-standing and has that mean ε, and the sunlight is AM1.5G. The sphere is far smaller than the wavelength, and a value for a range is a mean over photon energy. The dip is the lowest clear local minimum from 390 to 750 nm, and its place is only rough.", "The lowest plasmon is taken as the first energy at which ε₁ rises through zero with an ε₂ under 2, or under 5 if that zero is sharp. The strongest peak of energy loss can lie far higher. Over 8 eV ε₁ often grazes zero, so the plasmon can be many eV wide, and another zero could have counted. Its energy hasn't been tested against measurement."], "values": {"unscreened_plasma_energy_of_free_electrons_eV": 4.74, "least_unscreened_plasma_energy_over_polarisations_eV": 4.31, "polarisation_of_plasmon_and_onset": "across c", "lowest_plasmon_eV": 12.33, "interband_onset_eV": null, "reflectance_percent": {"450 nm": 42, "550 nm": 36, "633 nm": 49, "650 nm": 52}, "permittivity_at_633_nm": {"ε1": -2.9, "ε2": 8.8}, "dip_in_reflectance": {"wavelength_nm": 530, "reflectance_percent": 35}, "interband_ε2": {"0.5 eV": 66, "0.75 eV": 39, "1 eV": 35, "1.25 eV": 24, "1.5 eV": 16, "2 eV": 8.4, "3 eV": 11, "5 eV": 7.0}, "plasmonic_quality_−ε1/ε2_at_633_nm": 0.33, "colour_CIELAB": {"L*": 69, "a*": 10, "b*": -2, "C*": 10}, "sunlight_absorbed_by_an_opaque_piece_percent": 42, "daylight_through_a_10_nm_film_percent": 44, "width_of_hyperbolic_range_eV": 0.0, "absorption_of_a_small_sphere_in_water_um2_per_um3": {"400 to 700 nm": 20, "700 to 1350 nm": 6.3}, "mean_interband_ε2_from_800_to_2500_nm": 33}, "structure": {"cell": {"a": 4.514, "c": 22.315}, "sites": [["Sc", "6c", 0, 0, 0.254], ["Pd", "6c", 0, 0, 0.1215], ["Pd", "6c", 0, 0, 0.3729], ["Cu", "3a", 0, 0, 0], ["Sn", "3b", 0, 0, 0.5]], "relaxed_in": "r²SCAN", "starting_structure": "a calculated one from the Alexandria database"}, "ground_state": {"method": "r²SCAN", "program": "dft", "energy_above_hull_meV_per_atom": 54, "magnetic_order": "none"}, "notes_on_the_results": {"notes": ["The free electrons' plasma energy is 4.74 eV (4.9 across c and 4.3 along c). The plasmon is given for light polarised across c, where the crystal conducts best. That polarisation's ε₁ first rises through zero at 2.14 eV, but with an ε₂ of 9.0 that is too damped to count as a plasmon. The lowest zero that is sharp, or has little loss, is the plasmon at 12.33 eV.", "Up to 8 eV, the mean ε₂ of the transitions between bands has a local peak of 13 at 4.3 eV. For light polarised across c, the ε₂ of the transitions between bands is already over 1 at 0.3 eV, the lowest energy that is looked at, so no onset is given. A clear window, in which it stays under 1 just above the plasmon, is looked for only where the plasmon lies under 5 eV.", "At 633 nm, depending on the polarisation, it reflects 48% across c and 51% along c, a contrast of 3 points.", "Between 0.5 and 5 eV, a small sphere of it in water absorbs with its most prominent peak at 4.84 eV, where its cross-section for each volume is 71 μm² per μm³ and ε is −1.9 + 6.9i. The sphere's plasmon needs ε₁ near −3.5 and a small ε₂.", "From 3.68 eV to 3.81 eV, ε₁ is negative for one polarisation and positive for another, and that is the widest of several such stretches. But to count as hyperbolic it has to be larger in size than ε₂ in both, and no such range is 0.05 eV wide. Within that stretch it comes nearest at 3.72 eV, where ε is 2.1 + 12i across c and −0.22 + 11i along c."]}, "run_times": {"this_property": ["r²SCAN single point with independent-particle optics (8 atoms, 500 k-points, 135 bands, k·p interpolation between the k-points): 55 s on 4 vCPUs (AMD EPYC)."]}}